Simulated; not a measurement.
{"formula": "SnO2", "crystal": "SnO2", "space_group": "P4_2/mnm", "property": "the lattice thermal conductivity of a pure crystal", "method": {"programs": "VASP 6.6.1 for the forces, phono3py 4.13 for three-phonon scattering and the Boltzmann equation, FourPhonon 1.3 for four-phonon scattering, and our own scripts for the sum over the three lowest branches, isotope scattering (by Tamura's formula), relaxations and force constants", "steps": ["The pure crystal was relaxed in each method, at 0 K and with no thermal expansion. HSE06's was relaxed in r²SCAN with the hybrid's change in the forces and stress added, as found in a supercell of 72 atoms.", "Its harmonic force constants come from moving each atom by ±0.02 Å, in r²SCAN in a supercell of 192 atoms. HSE06's and PBEsol's are those, plus the method's own difference from r²SCAN in 72 atoms. Each supercell has one k-point, away from Γ, and a cutoff of 420 eV. The dipoles' long-range part has VASP's Born charges in PBEsol, and the electronic permittivity in r²SCAN from our DFT code. It's multiplied by 1.06 in HSE06 and 0.89 in PBEsol, as fitted to their distant force constants.", "Its third- and fourth-order constants were fitted to the forces in small, randomly shaken supercells, in r²SCAN and in PBEsol. HSE06 has no fit of its own. It takes r²SCAN's, with the third order multiplied by 1.00, the ratio of the two methods' cubic forces in one shaken supercell.", "The conductivity is the lattice's alone, with three-phonon, four-phonon and natural isotope scattering, and is a mean over directions unless one is named. Relaxation times were summed over a mesh of 7,225 wavevectors, except in the three lowest branches, which our own script summed over 6,000 distinct ones that crowd towards Γ. There the three- and four-phonon rates are interpolated, with the three-phonon ones near Γ calculated on meshes two and four times as fine. For longer waves than were calculated, both are taken to fall as the square of the frequency. What the full solution of the Boltzmann equation adds to the relaxation times' result was taken from a mesh of 1,053 wavevectors, and the tunnelling between branches was added."], "known_error": "Against measurements on 12 pure diamond, zincblende and wurtzite crystals at 300 K, the conductivity is typically off by 6% in r²SCAN, 7% in HSE06 and 8% in PBEsol, and ten are within 20% in every method. CdTe and ZnTe are 22 to 64% too high, though those samples conduct about a quarter less than handbooks give. No oxide, and no other structure, was among them. "}, "results": {"r²SCAN": {"mean_conductivity_W_per_m_K": {"200 K": 80.8, "300 K": 47.4, "400 K": 33.2, "600 K": 20.8}, "at_300_K_W_per_m_K": {"across c": 41.5, "along c": 59.2, "with no isotope scattering": 50.0, "with boundaries that limit free paths to 20 nm": 12.1, "with boundaries that limit free paths to 100 nm": 23.9, "with boundaries that limit free paths to 1000 nm": 37.8}, "below_which_10_50_and_90_percent_of_the_heat_is_carried_by_relaxation_times_at_300_K": {"frequency_THz": [0.64, 3.1, 7.1], "free_path_nm": [13, 80]}, "highest_phonon_THz": 23.0, "the_three_speeds_of_sound_averaged_over_directions_km_per_s": [3.39, 4.44, 7.32]}, "HSE06": {"mean_conductivity_W_per_m_K": {"200 K": 82.1, "300 K": 47.9, "400 K": 33.6, "600 K": 21.0}, "at_300_K_W_per_m_K": {"across c": 41.7, "along c": 60.4, "with no isotope scattering": 50.5, "with boundaries that limit free paths to 20 nm": 12.4, "with boundaries that limit free paths to 100 nm": 24.1, "with boundaries that limit free paths to 1000 nm": 38.1}, "below_which_10_50_and_90_percent_of_the_heat_is_carried_by_relaxation_times_at_300_K": {"frequency_THz": [0.65, 3.1, 7.3], "free_path_nm": [13, 83]}, "highest_phonon_THz": 23.3, "the_three_speeds_of_sound_averaged_over_directions_km_per_s": [3.41, 4.44, 7.35]}, "PBEsol": {"mean_conductivity_W_per_m_K": {"200 K": 65.4, "300 K": 38.6, "400 K": 27.1, "600 K": 16.9}, "at_300_K_W_per_m_K": {"across c": 33.7, "along c": 48.3, "with no isotope scattering": 40.5, "with boundaries that limit free paths to 20 nm": 10.9, "with boundaries that limit free paths to 100 nm": 20.7, "with boundaries that limit free paths to 1000 nm": 31.4}, "below_which_10_50_and_90_percent_of_the_heat_is_carried_by_relaxation_times_at_300_K": {"frequency_THz": [0.59, 3.0, 6.8], "free_path_nm": [11, 68]}, "highest_phonon_THz": 22.0, "the_three_speeds_of_sound_averaged_over_directions_km_per_s": [3.23, 4.25, 7.02]}}, "structure": {"cell_in_Å": {"r²SCAN": {"a": 4.765, "c": 3.207}, "HSE06": {"a": 4.756, "c": 3.194}, "PBEsol": {"a": 4.772, "c": 3.216}}, "sites_in_r²SCAN": [["Sn", "2a", 0.0, 0.0, 0.0], ["O", "4f", 0.3058, 0.3058, 0.0]], "starting_structure": "a measured one from the Crystallography Open Database"}, "run_times": ["r²SCAN relaxation of the host in VASP (6 atoms): 202 s on 16 vCPUs (AMD EPYC).", "r²SCAN single point of the host's supercell in VASP, 23 runs (72 to 192 atoms): 59 to 1,301 s each on 32 vCPUs (AMD EPYC, Intel Xeon).", "r²SCAN force constants of the host in VASP, 6 runs (192 atoms): 2,892 to 4,713 s each on 32 vCPUs (AMD EPYC, Intel Xeon).", "the choice of shaken supercells: 2 s on 4 vCPUs (Intel Xeon).", "r²SCAN forces in a shaken supercell of the host in VASP, 54 runs (18 to 30 atoms): 98 to 919 s each on 16 vCPUs (AMD EPYC, Intel Xeon).", "PBEsol relaxation of the host in VASP (6 atoms): 109 s on 16 vCPUs (AMD EPYC).", "PBEsol Born charges of the host in VASP (6 atoms): 35 s on 32 vCPUs (Intel Xeon).", "the fit of the host's anharmonic force constants, 2 runs: 6 to 7 s each on 16 vCPUs (AMD EPYC).", "three-phonon and isotope scattering in phono3py, 3 runs: 539 to 879 s each on 16 vCPUs (AMD EPYC, Intel Xeon).", "four-phonon scattering in FourPhonon, 12 runs: 27 to 41 s each on 16 vCPUs (AMD EPYC, Intel Xeon).", "three-phonon scattering near Γ, on finer meshes, in phono3py, 21 runs: 203 to 622 s each on 16 vCPUs (AMD EPYC, Intel Xeon).", "the pure crystal's Boltzmann equation in phono3py, 3 runs: 92 to 170 s each on 16 vCPUs (AMD EPYC, Intel Xeon).", "HSE06 single point of the host's supercell in VASP, 20 runs (72 atoms): 294 to 512 s each on 32 vCPUs (AMD EPYC, Intel Xeon).", "r²SCAN relaxation of the host, with the hybrid's change in its forces and stress added, in VASP, 2 runs (6 atoms): 127 to 233 s each on 16 vCPUs (AMD EPYC).", "HSE06 force constants of the host in VASP, 6 runs (72 atoms): 1,045 to 2,020 s each on 32 vCPUs (AMD EPYC, Intel Xeon).", "r²SCAN force constants of the host in VASP, 6 runs (72 atoms): 491 to 711 s each on 16 vCPUs (AMD EPYC, Intel Xeon).", "PBEsol single point of the host's supercell in VASP, 3 runs (72 atoms): 40 to 64 s each on 32 vCPUs (AMD EPYC, Intel Xeon).", "PBEsol force constants of the host in VASP, 6 runs (72 atoms): 165 to 347 s each on 16 vCPUs (AMD EPYC, Intel Xeon).", "PBEsol forces in a shaken supercell of the host in VASP, 54 runs (18 to 30 atoms): 45 to 483 s each on 16 vCPUs (AMD EPYC, Intel Xeon)."]}